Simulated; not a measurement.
{"series": "surface segregation, as the face changes (dopant: Pb; crystal: Ge; cover: Cl)", "what_changes": "the face", "about": "These values are gathered from the members' own records, and the series may have further members that aren't given here. A pair of members is compared in the methods that have both. The methods disagree on it if two put it in opposite orders, each by more than any stated margin, and it's otherwise too close to tell if one is within that margin. Signs are counted likewise. A percentage is null where the mean size is within the margin. Agreement between methods doesn't show that they're right.", "quantities": [{"quantity": "the segregation energy from a deep layer to the lowest site in the outermost layer of the atoms that it replaces, with any cover left in place, in eV", "methods_and_checks": ["Plane-wave PAW DFT on slabs in the DFT code, with no zero-point terms. The structures were relaxed with r²SCAN+rVV10, and any other method is a single point on those. This sort of step missed our check against measurements. Against 6 measured segregation enthalpies on Si(001) and Ge(001), r²SCAN+rVV10 was off by 0.29 eV on average (53% of their mean size), and too low in 4. On the same structures the error was 0.30 eV (53%) in HSE06-D3(BJ), 0.26 eV (47%) in rev-vdW-DF2, 0.28 eV (51%) in RPBE. Of 9 differences over 0.3 eV between those cases, r²SCAN+rVV10 had the right sign in 8, and was off by 0.39 eV (72%) on average. The references are all one laboratory's, from growth that may not have reached equilibrium, and no compound was checked. RPBE has no dispersion term, so can put a state that dispersion binds, as it does a large adsorbed molecule, far too high. The methods' agreement is therefore also counted without it. "], "members": [{"member": "(001)-2×1, in a cell of four dimers", "r²SCAN+rVV10": -0.2, "HSE06-D3(BJ)": -0.1, "rev-vdW-DF2": -0.23, "RPBE": -0.25}, {"member": "(110)", "r²SCAN+rVV10": -0.01, "HSE06-D3(BJ)": 0.15, "rev-vdW-DF2": -0.12, "RPBE": -0.14}], "agreement": {"margin": 0.03, "all methods but RPBE": {"on_each_member's_sign": {"agree": 1, "disagree": 1}, "on_each_pair's_order": {"agree": 1, "disagree": 0}}, "all methods": {"on_each_member's_sign": {"agree": 1, "disagree": 1}, "on_each_pair's_order": {"agree": 1, "disagree": 0}}, "HSE06-D3(BJ) against r²SCAN+rVV10": {"on_each_member's_sign": {"agree": 1, "disagree": 0, "too_close_to_tell": 1}, "on_each_pair's_order": {"agree": 1, "disagree": 0}, "mean_difference": 0.13, "mean_absolute_difference_as_percent_of_the_mean_size": 123.8, "mean_absolute_difference_in_changes_between_members_as_percent_of_their_mean_size": 31.6}, "rev-vdW-DF2 against r²SCAN+rVV10": {"on_each_member's_sign": {"agree": 1, "disagree": 0, "too_close_to_tell": 1}, "on_each_pair's_order": {"agree": 1, "disagree": 0}, "mean_difference": -0.07, "mean_absolute_difference_as_percent_of_the_mean_size": 66.7, "mean_absolute_difference_in_changes_between_members_as_percent_of_their_mean_size": 42.1}, "RPBE against r²SCAN+rVV10": {"on_each_member's_sign": {"agree": 1, "disagree": 0, "too_close_to_tell": 1}, "on_each_pair's_order": {"agree": 1, "disagree": 0}, "mean_difference": -0.09, "mean_absolute_difference_as_percent_of_the_mean_size": 85.7, "mean_absolute_difference_in_changes_between_members_as_percent_of_their_mean_size": 42.1}}}, {"quantity": "the segregation energy from a deep layer to the lowest site in the second outermost layer of the atoms that it replaces, with any cover left in place, in eV", "methods_and_checks": ["Plane-wave PAW DFT on slabs in the DFT code, with no zero-point terms. The structures were relaxed with r²SCAN+rVV10, and any other method is a single point on those. This sort of step missed our check against measurements. Against 6 measured segregation enthalpies on Si(001) and Ge(001), r²SCAN+rVV10 was off by 0.29 eV on average (53% of their mean size), and too low in 4. On the same structures the error was 0.30 eV (53%) in HSE06-D3(BJ), 0.26 eV (47%) in rev-vdW-DF2, 0.28 eV (51%) in RPBE. Of 9 differences over 0.3 eV between those cases, r²SCAN+rVV10 had the right sign in 8, and was off by 0.39 eV (72%) on average. The references are all one laboratory's, from growth that may not have reached equilibrium, and no compound was checked. RPBE has no dispersion term, so can put a state that dispersion binds, as it does a large adsorbed molecule, far too high. The methods' agreement is therefore also counted without it. "], "members": [{"member": "(001)-2×1, in a cell of four dimers", "r²SCAN+rVV10": -0.16, "HSE06-D3(BJ)": -0.11, "rev-vdW-DF2": -0.16, "RPBE": -0.12}, {"member": "(110)", "r²SCAN+rVV10": -0.14, "HSE06-D3(BJ)": -0.06, "rev-vdW-DF2": -0.22, "RPBE": -0.19, "ωB97M-V": -0.08}], "agreement": {"margin": 0.03, "all methods but RPBE": {"on_each_member's_sign": {"agree": 2, "disagree": 0}, "on_each_pair's_order": {"agree": 0, "disagree": 1}}, "all methods": {"on_each_member's_sign": {"agree": 2, "disagree": 0}, "on_each_pair's_order": {"agree": 0, "disagree": 1}}, "HSE06-D3(BJ) against r²SCAN+rVV10": {"on_each_member's_sign": {"agree": 2, "disagree": 0}, "on_each_pair's_order": {"agree": 0, "disagree": 0, "too_close_to_tell": 1}, "mean_difference": 0.065, "mean_absolute_difference_as_percent_of_the_mean_size": 43.3, "mean_absolute_difference_in_changes_between_members_as_percent_of_their_mean_size": null}, "rev-vdW-DF2 against r²SCAN+rVV10": {"on_each_member's_sign": {"agree": 2, "disagree": 0}, "on_each_pair's_order": {"agree": 0, "disagree": 0, "too_close_to_tell": 1}, "mean_difference": -0.04, "mean_absolute_difference_as_percent_of_the_mean_size": 26.7, "mean_absolute_difference_in_changes_between_members_as_percent_of_their_mean_size": null}, "RPBE against r²SCAN+rVV10": {"on_each_member's_sign": {"agree": 2, "disagree": 0}, "on_each_pair's_order": {"agree": 0, "disagree": 0, "too_close_to_tell": 1}, "mean_difference": -0.005, "mean_absolute_difference_as_percent_of_the_mean_size": 30.0, "mean_absolute_difference_in_changes_between_members_as_percent_of_their_mean_size": null}}}]}